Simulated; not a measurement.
{"defect": "a dangling bond on Si, backed by two Si and one O", "passivant": "Cl", "place": "0.6 Å into the Si from interface 1, the upper (001) face of Si under SiO₂", "stack": "HfO₂/SiO₂ on Si(001)", "series": ["one dangling bond's passivants (at H102, a dangling bond on Si, backed by two Si and one O) in a stack of HfO₂/SiO₂ on Si(001), by the passivant", "Cl on the dangling bonds in a stack of HfO₂/SiO₂ on Si(001)", "Cl, at the dangling bond that H102 leaves in a stack of HfO₂/SiO₂ on Si(001), and in stacks of the same bonding, by the channel's share of Ge"], "model": "The clean cell has 289 atoms and is 10.9 × 10.9 Å in the plane. It repeats 16 Å of Si, 6 Å of amorphous SiO₂, 10 Å of amorphous HfO₂ and 6 Å of amorphous SiO₂, with no vacuum. The cell is a periodic stack of 16 Å of Si(001), at its own r²SCAN lattice in the plane, and 10 Å of amorphous HfO₂, of about 9.5 g/cm³, with 6 Å of amorphous SiO₂ between them on each side. The channel's two faces have 24 Si–O and 4 Si–H bonds, and 2 Si–Si between their own atoms. The film has just enough oxygen to close every shell. The learned potentials NEP89 and PET-MAD melted the film and cooled it over about 160 ps, with restraints that kept the faces' chosen bonds, the layers and a small dipole, and kept it from crystallising. It was chosen from several such quenches for a clean gap and a weak field in the channel, in r²SCAN. r²SCAN made and undid 24 defects in it, to let it settle, and relaxed its atoms and its period. A real interface has many local structures, and this is only one model.", "method": "Plane-wave PAW DFT in our DFT code, with waves that fade out about a cutoff of 510 eV and end at 561, the one k-point (¼, ¼, ¼) and 0.01 eV of Gaussian smearing. The meta-GGA r²SCAN and the screened hybrid HSE06 each relaxed all the atoms, at a fixed lattice. The learned potential PET-MAD, which knows no charge, relaxed 12 starts of the bare defect and 40 with the passivant, and proposed their forms. Rough neutral single points, and then the relaxed states' orbitals, suggested which charges could be stable with the Fermi level between about -1.6 and 2.7 eV on HSE06's scale below. No charge past ±4 was tried, nor past ±2 in a cell that differs from the clean one only by an O atom or an added H. r²SCAN relaxed the likeliest forms, and any that were built by rule, with the charge +1, 0 or −1 when bare and 0 with the passivant. In each charge that the passivated one held, it also relaxed any new form among the lowest two that another learned potential found from those forms and 32 or more distortions. For the passivated defect that search had two rounds, whose starts and forms are counted together, repeats included. The second had more and other distortions, and handed up to twice as many forms to r²SCAN. HSE06 relaxed the lowest of them, and further starts. Each charge's lowest state was then solved again with a free spin and a search for lower electronic states. A charge counts only if it stays at the defect, and its periodic images are removed by this study's own solution of Komsa and Pasquarello's model for layered dielectrics. The single points are only of the charges that HSE06 holds. So small a cell can't show a shallow level. A layer's band edges are calculated apart, in the same functional on a k-mesh, and lined up by the potential at its inner atoms. They are the bulk material's, and lack a thin layer's confinement, though a monolayer's are those of the lone sheet. A crystal's have r²SCAN's shift from spin–orbit coupling, which nothing else has, and a glass's lie in the tails of its bands. No energy has vibrations or temperature.", "known_errors": "Against 10 measured activation energies of H₂'s reaction with dangling bonds and of the H's loss, with zero-point terms, HSE06 was 0.35 eV off on average (16% of their size). That missed our marks, but beat predicting no change between like cases. The others' mean misses were: HISS 0.36 eV (17%), r²SCAN 0.39 eV (18%). At the Si and Ge of a channel, its barriers counted from H₂ in the gas were on average 0.33 eV too low (21%), and its energies to free an H atom 0.48 eV too high (18%). Some of the measured barriers count from H₂ dissolved in the oxide, which could move that first error by 0.1 eV (6%) either way. Those are all in Si, SiGe, SiC or SiO₂, and no other material's, passivant's or step's energy was checked. r²SCAN's anharmonic X–H stretches were on average 2.6% from 12 measured ones, some of them on free surfaces. That failed our check, as it did no better between like cases than predicting no change. Against 10 measured levels of dangling bonds at Si and SiC under SiO₂, HSE06 was 0.58 eV off on average (28% of the gap). That failed our check, as it did no better between like cases than predicting no change. On Si its +1/0 levels were on average 0.31 eV too low (28%), and its 0/−1 levels 0.13 eV too high (12%). On SiC those of a C adatom over a second-layer C, which may not be the measured centre, were 2.01 eV too high (62%). Against 46 measured levels of main-group defects in bulk crystals, placed in the middle of such stacks' channels, HSE06 gave a value for 43, and was 0.13 eV off on average (7% of the gap). That missed our marks, but beat predicting no change between like cases. Against 24 measured levels of transition metals placed likewise, HSE06 was 0.18 eV off on average (13% of the gap). That passed our check. Against 9 measured levels in insulators, which are less surely assigned, HSE06 gave a value for 7, and was 0.54 eV off on average (8% of the insulator's calculated gap), mostly too low. That missed our marks, but beat predicting no change between like cases. Against 36 measured valence offsets at insulators, HSE06 was 0.73 eV off on average (36% of their size), mostly too low. That missed our marks, but beat predicting no change between like cases. HSE06's isotropic hyperfine couplings were a median of 22% from 9 measured ones. That missed our marks, but beat predicting no change between like cases. This stack's HSE06 barrier for holes from Si into amorphous SiO₂, as a mean over its interfaces, is 0.61 eV (14%) under the median of 4 laboratories' measurements. This stack's HSE06 barrier for holes from amorphous HfO₂ into amorphous SiO₂, as a mean over its interfaces, is 0.54 eV (53%) under the median of 2 laboratories' measurements. This stack's HSE06 barrier for electrons from the valence edge of Si into amorphous SiO₂, as a mean over its interfaces, is 0.63 eV (15%) under the median of 2 laboratories' measurements. A 4×4 k-mesh moved r²SCAN's formation energies of seven defects by up to 0.03 eV (about 1%) in a stack on Si that is 12 Å wide, and a Si vacancy's by 0.18 eV (about 5%) in one of 11 Å. The search for forms had one round unless the method says two, and it can miss a lower one, above all in a glass. After one round, a harder search put some charge over 0.1 eV lower in r²SCAN in 18 of 70 random defects, by 0.55 eV on average (19% of those formation energies) and up to 1.3. After two, a third round did so in 8 of 50 others, by 0.47 eV on average (23% of those formation energies) and up to 1.0. A state with fewer than two unpaired electrons had our DFT code's light search for lower electronic states, and its standard one lowered none of 180 such states. In 139 defects, VASP's r²SCAN levels on the same structures differed by 0.02 eV on average (0.8% of the first layer's HSE06 gap). In 73 cases drawn at random, a wider search from another seed found a passivated form over 0.1 eV lower in r²SCAN for 21, by up to 3.44 eV (74% of its binding energy). In 69 cases, VASP's r²SCAN binding energy on the same structures differed by 0.03 eV on average (0.5%).", "notes": ["The stack was built round an H atom at this site, so a larger passivant may have less room than one that was there as the insulator grew.", "In each charge the search preferred forms in which the passivant stays as a cap on that atom. One with other bonds can be lower.", "Bare: At a level outside the gap of Si, one of the two charges would in time give its carrier to those bands. It stays at the defect here, since this thin cell's gap is wider or its own atoms hold it.", "With the passivant: No other charge was run, as no form had an orbital at the defect that could take one in that range. This cell can't show a shallow level."], "conventions": "Edges, levels and orbitals count from each functional's own valence edge of Si, where that layer comes nearest to the bare defect. A built-in field makes that edge vary with depth, which moves any energy that changes the charge. A binding energy is what it takes to remove the passivant, and a reaction energy is negative where passivation gives energy off. An energy at an edge or at mid-gap has the Fermi level there in Si, and each defect in its lowest held charge. Atoms keep their numbers in the clean stack, added ones follow those, and z runs across the layers. Each near atom is at its periodic image nearest the defect, so a bond may cross the cell's edge. An IAO charge is an atom's charge in our DFT code's intrinsic atomic orbitals.", "band_edges_eV": {"HSE06": {"Si": {"valence": 0.0, "conduction": 1.13}, "amorphous SiO₂": {"valence": -3.96, "conduction": 3.52}, "amorphous HfO₂": {"valence": -3.2, "conduction": 2.36}}, "HISS": {"Si": {"valence": 0.0, "conduction": 1.41}, "amorphous SiO₂": {"valence": -4.45, "conduction": 4.1}, "amorphous HfO₂": {"valence": -3.63, "conduction": 2.73}}, "TASK": {"Si": {"valence": 0.0, "conduction": 1.0}, "amorphous SiO₂": {"valence": -3.73, "conduction": 4.77}, "amorphous HfO₂": {"valence": -2.93, "conduction": 2.39}}, "r²SCAN": {"Si": {"valence": 0.0, "conduction": 0.76}, "amorphous SiO₂": {"valence": -3.36, "conduction": 3.0}, "amorphous HfO₂": {"valence": -2.68, "conduction": 1.77}}, "G₀W₀ from HSE06, in the bulk crystal, on HSE06's scale, with no like correction to the defect's levels": {"known_error": "G₀W₀'s edges aren't shown to be better than the hybrids'. It has no vertex terms or vibrations, its gap of Si is 1.41 eV, or 26% over the 1.12 measured at room temperature, and a start from r²SCAN made seven crystals' gaps 6 to 15% narrower.", "Si": {"valence": -0.55, "conduction": 0.86}}}, "binding_energy_eV": {"against a free Cl atom": {"with both in charge 0": {"HSE06": 3.81, "HISS": 3.87, "r²SCAN": 3.98}, "at the valence edge": {"HSE06": 3.41, "HISS": 3.37, "r²SCAN": 3.87}, "at mid-gap": {"HSE06": 3.81, "HISS": 3.87, "r²SCAN": 3.98}, "at the conduction edge": {"HSE06": 3.81, "HISS": 3.87, "r²SCAN": 3.98}}}, "reaction_energy_at_mid-gap_eV": {"exchanging atoms with Cl₂ molecules": {"HSE06": -2.51, "HISS": -2.67, "r²SCAN": -2.69}, "from HCl, giving off 1/2 H₂": {"HSE06": -1.53, "HISS": -1.65, "r²SCAN": -1.72}}, "effect on the gap of Si": {"bare, it has a deep level in the gap; with the passivant, it is neutral across the gap": ["HSE06", "HISS", "r²SCAN"]}, "lowest_held_charges_as_the_Fermi_level_rises_through_that_gap": {"bare": {"HSE06": ["+1", "0"], "HISS": ["+1", "0"], "TASK": ["+1", "0"], "r²SCAN": ["+1", "0"]}, "passivated": {"HSE06": ["0"], "HISS": ["0"], "r²SCAN": ["0"]}}, "charge_transition_levels_eV": {"bare": {"+1/0": {"HSE06": 0.4, "HISS": 0.5, "TASK": 0.17, "r²SCAN": 0.11}, "0/−1": {"HSE06": 1.35, "HISS": 1.69, "TASK": 1.27, "r²SCAN": 1.07}}, "passivated": "No deep level was found."}, "agreement_of_the_functionals": {"spread_of_the_binding_energy_at_mid-gap": "0.17 eV, or 4% of HSE06's binding energy", "all_give_the_reaction_with_the_elements_one_sign": true, "all_give_one_effect_on_the_gap": true}, "bare_at_mid-gap_in_HSE06": [{"charge": "0", "net_spin_moment_mu_B": 1, "atoms": [{"atom": "Si91", "bonds_angstrom": {"O97": 1.659, "Si81": 2.315, "Si88": 2.324}, "bond_angles_degrees": [107.5, 107.9, 112.8], "iao_charge": 0.52, "iao_charge_in_the_clean_stack": 0.67}], "largest_move_of_a_host_atom_angstrom": {"within 5 Å": 0.06, "beyond": 0.03}, "hirshfeld_spins": {"Si91": 0.55}, "hyperfine_couplings_MHz": [{"atom": "Si91", "isotope": "Si-29", "isotropic": -464.3, "principal_values": [-597.8, -399.1, -396.1]}, {"atom": "Si81", "isotope": "Si-29", "isotropic": -28.8, "principal_values": [-41.5, -23.4, -21.6]}, {"atom": "Si88", "isotope": "Si-29", "isotropic": -28.7, "principal_values": [-41.3, -23.4, -21.5]}, {"atom": "O97", "isotope": "O-17", "isotropic": -25.5, "principal_values": [-38.6, -19.2, -18.5]}], "localised_orbitals": [{"eV": 0.03, "spin": "up", "filling": 1.0, "share_on_the_near_atoms": 0.78, "largest_shares": {"Si91": 0.4, "Si81": 0.08, "Si88": 0.08}}], "included_correction_for_periodic_images_eV": 0.0}], "passivated_in_HSE06": [{"charge": "0", "net_spin_moment_mu_B": 0, "atoms": [{"atom": "Cl290", "bonds_angstrom": {"Si91": 2.077}, "iao_charge": -0.28}, {"atom": "Si91", "bonds_angstrom": {"O97": 1.652, "Cl290": 2.077, "Si81": 2.292, "Si88": 2.31}, "bond_angles_degrees": [98.3, 104.1, 108.5, 109.9, 117.7, 118.5], "iao_charge": 0.83, "iao_charge_in_the_clean_stack": 0.67}], "new_bonds_angstrom": {"Si91–Cl290": 2.08}, "largest_move_of_a_host_atom_angstrom": {"within 5 Å": 0.17, "beyond": 0.06}, "included_correction_for_periodic_images_eV": 0.0, "near_atoms_angstrom": {"Cl290": [0.67, 0.51, 0.6], "Si91": [-0.67, -0.51, -0.6], "O97": [-1.72, -1.56, 0.14], "Si81": [0.83, -1.68, -1.87], "Si88": [-1.91, 1.16, -1.62], "O129": [-1.57, 0.27, 2.52], "O272": [0.33, -1.71, 2.62], "O101": [2.31, -2.35, 0.91], "Si217": [-1.11, -1.15, 3.17], "Si175": [-1.8, 1.86, 2.7], "O205": [-0.37, 2.62, 2.73], "Si119": [1.86, -2.28, 2.46], "O103": [1.85, 3.13, 1.23], "Si94": [-2.86, -2.68, -0.32], "Si84": [3.53, 1.27, -1.44], "Si92": [2.58, 3.15, -0.27], "Si275": [0.58, 3.75, 2.06], "Si73": [-0.55, -3.05, -3.11], "Si80": [-3.28, -0.21, -2.96]}}], "run_times": ["r²SCAN relaxation in our DFT code, 10 runs (288 to 289 atoms): 144 to 383 s each on 16 vCPUs (AMD EPYC).", "search of the defect's forms with the learned potential PET-MAD, 3 runs (288 to 289 atoms): 201 to 515 s each on 16 vCPUs (AMD EPYC).", "r²SCAN single point with a search for lower states in our DFT code, 2 runs (289 atoms): 184 to 236 s each on 32 vCPUs (AMD EPYC).", "r²SCAN rough single points on the proposed forms in our DFT code, 3 runs (288 to 289 atoms): 39 to 127 s each on 16 vCPUs (AMD EPYC).", "r²SCAN single point with a search for lower states in our DFT code, 3 runs (288 atoms): 22 to 35 s each on one H200.", "HSE06 relaxation in our DFT code, 2 runs (289 atoms): 328 to 481 s each on 32 vCPUs (AMD EPYC).", "HSE06 single point with a search for lower states in our DFT code (289 atoms): 74 s on one H100.", "HSE06 relaxation in our DFT code, 2 runs (288 atoms): 25 to 31 s each on one H200.", "HSE06 relaxation in our DFT code (288 atoms): 44 s on one H100.", "HSE06 single point with a search for lower states in our DFT code, 4 runs (288 to 289 atoms): 68 to 79 s each on one H200.", "HISS single point with a search for lower states in our DFT code, 5 runs (288 to 289 atoms): 100 to 114 s each on one H200.", "TASK single point with a search for lower states in our DFT code, 2 runs (288 atoms): 18 to 39 s each on one H200.", "TASK single point with a search for lower states in our DFT code (289 atoms): 215 s on 32 vCPUs (AMD EPYC).", "TASK single point with a search for lower states in our DFT code (288 atoms): 37 s on one H100.", "relaxations with a learned potential, and not DFT, 2 runs (289 atoms): 6 to 13 s each on one shared H100."]}